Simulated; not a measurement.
{"formula": "CuGeAsS", "space_group": "R3m", "property": "point defect", "of": {"defect": "Al on Ge's site"}, "method": {"name": "HSE06 supercell at one k-point, with the atoms held where r²SCAN left them after a search in PBEsol, and corrected for its size", "program": "VASP 6.6.1, with our DFT code for the band gap and the permittivities, and pydefect 0.10.1 for the correction", "known_error": "Only two deep acceptors' levels were checked, which were 0.06 and 0.13 eV deeper than measured; those tests had no host whose gap r²SCAN closes."}, "notes": ["Charges from +1 to −1 were calculated, in a supercell of 48 atoms whose images lie 10.2 Å apart. There, at one mean-value k-point, away from Γ, VASP relaxed six defect structures with PBEsol, and then, with r²SCAN, the best at each charge that the defect held. A relaxation stops, often at its first step in the second functional, once it is predicted to gain under 4 meV more in the first or 8 meV in the second, and that gain is counted. One that runs out of steps may have up to 50 meV left. The size correction (after Kumagai and Oba) uses a static permittivity of 11.7 to 11.8 by axis, from our DFT code's perturbation theory with r²SCAN. That functional gives this crystal next to no gap, so the permittivity is a rough one, from a coarse k-mesh that avoids the points of high symmetry, and with the response to a field in HSE06.", "A shallow level's depth isn't the hybrid's own, since the model takes its mass and permittivity from the study in r²SCAN.", "The remaining notes are on the crystal's structure and ground state.", "r²SCAN puts Cu's and Ag's filled d levels too high, so such a compound's gap is typically 0.6 to 1.1 eV too narrow, and can close."], "caution": "Some of these results are doubtful; see the notes after them.", "values": {"host_band_gap_eV": 0.39, "stable_charges": [0, -1], "transition_levels": [{"charges": "0/-1", "above_valence_band_eV": 0.07, "below_conduction_band_eV": 0.32, "kind": "shallow acceptor"}]}, "structure": {"cell": {"a": 3.843, "c": 18.811}, "sites": [["Cu", "3a", 0, 0, 0], ["Ge", "3a", 0, 0, 0.4823], ["As", "3a", 0, 0, 0.8728], ["S", "3a", 0, 0, 0.3642]], "relaxed_in": "r²SCAN", "starting_structure": "a calculated one from the Alexandria database"}, "ground_state": {"method": "r²SCAN", "program": "our DFT code", "energy_above_hull_meV_per_atom": 0, "magnetic_order": "none"}, "notes_on_the_results": {"notes": ["VASP then ran HSE06 on two of the defect's structures and on the perfect cell, with the atoms held. Those are the states that were stable in r²SCAN or might become so, and the hybrid hasn't tested any other charge. The valence-band top is the perfect cell's highest level, moved by r²SCAN's step from its k-point to the true top, and the gap of 0.4 eV is HSE06's by our DFT code.", "As the Fermi level rises through the gap, the defect's charge goes from 0 to −1. (0/−1) is shallow: no deeper state of its hole was found, and a hydrogen-like model with a calculated band mass of 0.77 free-electron masses binds it by roughly 0.075 eV. No positive state was found to be stable in the gap.", "Counting from the valence-band top, the study from r²SCAN's energies, in the same gap, has (0/−1) shallow, about 0.075 eV from the valence-band top by a hydrogen-like model.", "At a charge of −1, it has 1 S at 2.19 Å and 3 As at 2.47 Å, where Ge had 1 S at 2.22 Å and 3 As at 2.47 Å.", "In HSE06 some of the charge is in a band at a charge of 0, so that state is left out.", "These further numbers aren't settled. A state at a charge of 0 isn't counted, since some of the charge is in a band. If it is counted, then by HSE06's own states, at 0 and −1, (0/−1) lies 0.05 eV above the valence-band top. The energy of so spread a hole depends on the cell. At its one k-point, the perfect crystal's highest filled level lies 0.26 eV below the valence-band top, and the hole gains up to 0.14 eV by exchange with itself.", "With so narrow a gap in r²SCAN the bands are far from parabolic, so the band mass is rough, and so is a shallow level's depth. Only the nearest neighbours are listed, so longer bonds may be left out.", "In r²SCAN the crystal's bands meet or nearly do, so its step to the valence-band top is rough."]}, "run_times": {"this_property": ["Our DFT code, r²SCAN single point, 2 runs (4 atoms): 3 s (108 k-points) and 12 s (2,916 k-points) on 4 vCPUs (AMD EPYC).", "Our DFT code, HSE06 single point with band energies, 3 runs (4 atoms, 196 k-points): from 29 s to 47 s (both of those: bands at 3 k-points) on 16 vCPUs (AMD EPYC), summing to 1.9 min.", "Our DFT code, HSE06 single point (4 atoms, 196 k-points): 29 s on 16 vCPUs (AMD EPYC).", "Our DFT code, r²SCAN single point with band energies (4 atoms, 256 k-points, bands at 4 k-points): 7 s on 4 vCPUs (AMD EPYC).", "Our DFT code, r²SCAN DFPT permittivity and Born charges with their ground state, stopped by an error (4 atoms, 108 k-points): 6 s on 16 vCPUs (AMD EPYC).", "Our DFT code, HSE06 DFPT permittivity and Born charges with their ground state (4 atoms, 108 k-points): 8.4 min on 16 vCPUs (AMD EPYC).", "Our DFT code, r²SCAN DFPT Γ-point phonons with their ground state (4 atoms, 108 k-points): 3.8 min on 4 vCPUs (AMD EPYC).", "pydefect, finite-size charge corrections, 6 runs: 2 to 4 s each on 4 vCPUs (AMD EPYC), summing to 15 s.", "Its runs, timed or not, include those on the perfect crystal, and the semilocal search for the defect's structures."]}}